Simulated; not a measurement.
{"title": "The residual resistivity of Mo3Al (A15) with vacancies on sites of Al, 12.0 for each 100 of all its sites, which is 48% of its Al sites", "composition, at.%": {"Al": 14.8, "Mo": 85.2}, "the perfect crystal": "Mo3Al (A15), Pm-3n (223)", "series": ["The residual resistivity of Mo3Al (A15) with vacancies on sites of Al", "The residual resistivity of Mo3Al (A15) with defects, about 12 for each 100 of all the crystal's sites", "The residual resistivity of aluminides with vacancies on sites of Al, about 12 for each 100 of all the crystal's sites"], "method": "The Kubo–Greenwood formula, summed by our own script on the levels and velocities of plane-wave PAW DFT in VASP 6.6.1, in r²SCAN, PBEsol and LDA, all on structures that PBEsol relaxed at 400 eV on 2×2×2 k-points. Each method has one self-consistent run on each cell, on 8 other inequivalent k-points, at 400 eV, with a Gaussian smearing of 0.1 eV and the PBE PAW datasets Al and Mo. The runs have no spin, and no moments were tried. A periodic cell conducts perfectly by itself, so each one's conductivity, as a mean over directions, was summed with an added scattering rate η of 0.1 to 0.5 eV (a Lorentzian's half width), and fitted to 1/(ρ + aη) + cη. The result is the cells' mean ρ, and the extrapolation is our own. The atoms are at rest, so it leaves out phonons, as well as grain boundaries, surfaces, spin–orbit coupling and localisation beyond the cell.", "structures found by": "Three supercells of different shapes each had 48 Al and 144 Mo sites. In each, 23 random Al atoms were taken out. Each cell was shaken and relaxed on the learned potential PET-MAD, and PBEsol then relaxed its atoms and its cell. The disorder is frozen in, and wasn't annealed. We didn't calculate whether the crystal would hold so much, or would hold it in this form, so a real film may instead have other defects, clusters or a second phase.", "our tests": "We compared about 680 of our results with about 3 defects for each 100 sites, in PBEsol, with the dilute limit by another method and program, which they needn't match exactly. In hosts with ample carriers, about 530 defects with no spin gave a median of 0.99 times that limit, with four fifths between 0.78 and 1.22 times, and all between 0.3 and 2.5. Another 70 weak scatterers, whose limit is under 5 µΩ·cm, gave 0.8 to 2.3 times, and 34 that were run with spin 0.2 to 1.9. In semimetals and other hosts with few carriers, 46 gave 0.1 to 3.3 times. That leaves out the cases that we call unresolved and ten whose guests lay in another place, and no larger amount was compared. The functionals share these errors, so their spread is no bound on them.", "lab check": "This method narrowly passed its lab check on crystals. r²SCAN (or PBEsol, for three with moments) was off by a factor of 1.32 on average, where our limit for passing is 1.35, against the measured residual resistivities of 21 crystals with 2 to 26% of vacancies or solutes. It gave 0.6 to 1.3 times the measured value, but 3.5 times for one nitride whose perfect crystal is unstable. It put in the right order all ten pairs that differ only in amount, and whose measured values differ by over 20%. None had interstitials or exchanged atoms, and none was of NiAl, TiN, Ru, Mo, Rh or Ir.", "results": {"r²SCAN": {"the residual resistivity, in µΩ·cm": 92.8, "the same from each cell alone, µΩ·cm": [100, 91.8, 86.0], "the same from η of 0.2 to 0.6 eV, µΩ·cm": 94.6, "the same for the perfect crystal, which should give zero, µΩ·cm": 5.1, "states at the Fermi level, per eV and atom": 0.77, "the perfect crystal's states there": 0.4}, "PBEsol": {"the residual resistivity, in µΩ·cm": 89.3, "the same from each cell alone, µΩ·cm": [96.2, 89.3, 82.2], "the same from η of 0.2 to 0.6 eV, µΩ·cm": 91.0, "the same for the perfect crystal, which should give zero, µΩ·cm": 6.0, "states at the Fermi level, per eV and atom": 0.83, "the perfect crystal's states there": 0.4}, "LDA": {"the residual resistivity, in µΩ·cm": 88.1, "the same from each cell alone, µΩ·cm": [94.9, 88.4, 81.1], "the same from η of 0.2 to 0.6 eV, µΩ·cm": 89.9, "the same for the perfect crystal, which should give zero, µΩ·cm": 6.0, "states at the Fermi level, per eV and atom": 0.84, "the perfect crystal's states there": 0.4}}, "the methods' range, as % of their mean": 5, "the resistivity over the number of defects for each 100 of all the sites, µΩ·cm": {"r²SCAN": 7.7, "PBEsol": 7.5, "LDA": 7.4}, "the relaxed cells, in PBEsol": {"density, g/cm³": 8.94, "the perfect crystal's density, g/cm³": 8.84, "swelling over the perfect crystal with as many sites, % by volume (unsure by 0.5 points or more)": -5.2, "the largest principal strain of any cell against the perfect crystal, at equal volumes, % (unsure by up to 2 points)": 1.2, "rms move of the atoms from their sites, Å": 0.11, "shortest and typical distance from an atom of the first element to the nearest of the second, Å": {"Al–Al": [4.06, 4.13], "Al–Mo": [2.67, 2.7], "Mo–Mo": [2.34, 2.4]}}, "the first cell": {"vectors, Å": [[0.043, -9.713, -9.719], [0.095, -9.575, 9.581], [-14.453, 0.103, -0.039]], "atoms, Å": [["Al", -7.14, -11.98, 2.34], ["Al", -9.61, -9.59, -4.98], ["Al", -7.19, -7.15, -2.5], ["Al", -9.55, -9.62, -0.09], ["Al", -9.56, -9.54, 4.77], ["Al", -7.13, -7.15, 7.17], ["Al", -9.52, -14.35, 4.67], ["Al", -9.59, -4.72, -0.05], ["Al", -9.57, -14.43, -4.9], ["Al", -7.14, -12.02, -2.54], ["Al", -4.75, -14.39, -0.13], ["Al", -4.71, -9.67, -4.9], ["Al", -2.29, -7.26, -2.52], ["Al", -2.37, -7.23, 2.36], ["Al", -4.64, -14.34, 4.7], ["Al", -2.3, -11.93, 7.12], ["Al", -4.76, -4.82, -0.01], ["Al", -2.37, -12.05, -7.32], ["Al", -4.72, -9.53, 9.52], ["Al", 0.06, -9.69, -0.08], ["Al", -11.96, -7.19, 2.31], ["Al", -12.01, -7.14, 7.2], ["Al", -14.39, -4.68, -0.08], ["Al", -11.93, -11.99, -7.36], ["Al", -12.04, -11.98, -2.49], ["Mo", -8.34, -14.42, 2.24], ["Mo", -5.92, -14.44, 2.3], ["Mo", -9.65, -12.07, 1.11], ["Mo", -9.59, -11.95, 3.5], ["Mo", -7.08, -10.79, -0.1], ["Mo", -7.22, -13.23, -0.11], ["Mo", -8.38, -9.61, -2.53], ["Mo", -5.93, -9.6, -2.48], ["Mo", -9.63, -7.19, -3.71], ["Mo", -9.64, -7.16, -1.3], ["Mo", -7.16, -6.01, -4.97], ["Mo", -7.14, -8.4, -4.99], ["Mo", -8.35, -9.51, 2.33], ["Mo", -5.95, -9.53, 2.37], ["Mo", -9.51, -7.16, 1.15], ["Mo", -9.53, -7.13, 3.55], ["Mo", -7.19, -6.0, 0.0], ["Mo", -7.12, -8.39, -0.05], ["Mo", -8.32, -9.6, 7.19], ["Mo", -5.91, -9.56, 7.05], ["Mo", -9.59, -7.13, 6.0], ["Mo", -9.54, -17.05, -1.28], ["Mo", -7.16, -5.93, 4.74], ["Mo", -7.13, -8.33, 4.7], ["Mo", -8.37, -4.71, -2.47], ["Mo", -5.97, -4.72, -2.47], ["Mo", -9.52, -11.97, 5.95], ["Mo", -9.65, -2.32, -1.28], ["Mo", -7.09, -10.73, 4.77], ["Mo", -7.1, -13.14, 4.78], ["Mo", -8.35, -4.67, 2.37], ["Mo", -5.99, -4.83, 2.43], ["Mo", -9.52, -2.24, 1.15], ["Mo", -9.5, -12.01, -6.17], ["Mo", -7.25, -1.16, -0.13], ["Mo", -7.17, -3.54, -0.02], ["Mo", -8.37, -14.46, -2.44], ["Mo", -5.93, -14.42, -2.58], ["Mo", -9.6, -12.0, -3.72], ["Mo", -9.59, -12.08, -1.3], ["Mo", -7.17, -10.83, -4.98], ["Mo", -7.11, -13.24, -4.97], ["Mo", -8.36, -9.49, -7.43], ["Mo", -5.99, -9.79, -7.34], ["Mo", -9.64, -16.67, 1.08], ["Mo", -9.53, -7.18, -6.17], ["Mo", -7.17, -15.63, -0.07], ["Mo", -7.12, -18.05, -0.12], ["Mo", -3.46, -14.24, 2.28], ["Mo", -1.07, -14.44, 2.19], ["Mo", -4.73, -11.96, 1.09], ["Mo", -4.63, -11.9, 3.5], ["Mo", -2.37, -10.88, 0.04], ["Mo", -2.27, -13.28, -0.24], ["Mo", -3.53, -9.69, -2.43], ["Mo", -1.13, -9.76, -2.56], ["Mo", -4.73, -7.21, -3.72], ["Mo", -4.74, -7.26, -1.27], ["Mo", -2.26, -6.02, -4.97], ["Mo", -2.26, -8.46, -4.97], ["Mo", -3.55, -9.66, 2.27], ["Mo", -1.14, -9.7, 2.37], ["Mo", -4.81, -7.25, 1.15], ["Mo", -4.8, -7.26, 3.56], ["Mo", -2.33, -6.02, -0.06], ["Mo", -2.38, -8.48, -0.09], ["Mo", -3.5, -9.44, 7.09], ["Mo", -1.11, -9.52, 7.14], ["Mo", -4.66, -6.9, 5.94], ["Mo", -4.62, -16.82, -1.36], ["Mo", -2.16, -6.0, 4.85], ["Mo", -2.54, -8.38, 4.78], ["Mo", -3.54, -4.8, -2.47], ["Mo", -1.1, -4.79, -2.53], ["Mo", -4.74, -11.86, 5.9], ["Mo", -4.82, -2.38, -1.27], ["Mo", -2.2, -10.76, 4.67], ["Mo", -2.23, -13.16, 4.67], ["Mo", -3.59, -4.81, 2.46], ["Mo", -1.15, -4.8, 2.44], ["Mo", -4.82, -2.36, 1.17], ["Mo", -4.82, -12.12, -6.13], ["Mo", -2.33, -1.12, -0.05], ["Mo", -2.37, -3.58, -0.03], ["Mo", -3.49, -14.39, -2.52], ["Mo", -1.12, -14.69, -2.35], ["Mo", -4.67, -12.1, -3.71], ["Mo", -4.7, -11.96, -1.3], ["Mo", -2.28, -10.91, -4.88], ["Mo", -2.44, -13.31, -4.88], ["Mo", -3.53, -9.58, -7.34], ["Mo", -1.12, -9.61, -7.51], ["Mo", -4.85, -16.82, 1.1], ["Mo", -4.62, -7.21, -6.15], ["Mo", -2.32, -15.66, 0.12], ["Mo", -2.25, -18.02, -0.25], ["Mo", -13.17, -14.54, 2.48], ["Mo", -10.78, -14.31, 2.25], ["Mo", -14.31, -12.05, 1.09], ["Mo", 0.02, -12.18, 3.54], ["Mo", -11.99, -10.83, -0.04], ["Mo", -12.16, -13.24, -0.04], ["Mo", -13.21, -9.51, -2.62], ["Mo", -10.82, -9.53, -2.52], ["Mo", -14.32, -7.02, -3.77], ["Mo", -14.31, -7.13, -1.33], ["Mo", -12.02, -5.97, -4.75], ["Mo", -12.05, -8.36, -5.09], ["Mo", -13.21, -9.66, 2.43], ["Mo", -10.8, -9.67, 2.34], ["Mo", 0.05, -7.25, 1.16], ["Mo", 0.05, -7.36, 3.6], ["Mo", -11.99, -5.95, -0.12], ["Mo", -11.98, -8.36, -0.15], ["Mo", -13.19, -9.54, 7.15], ["Mo", -10.77, -9.57, 7.2], ["Mo", 0.0, -7.23, 6.0], ["Mo", 0.07, -16.95, -1.28], ["Mo", -12.07, -5.92, 4.78], ["Mo", -12.04, -8.39, 4.76], ["Mo", -13.19, -4.53, -2.56], ["Mo", -10.82, -4.81, -2.48], ["Mo", -14.34, -11.78, 5.86], ["Mo", -14.36, -2.22, -1.28], ["Mo", -11.98, -10.78, 4.89], ["Mo", -12.0, -13.16, 4.53], ["Mo", -13.22, -4.73, 2.41], ["Mo", -10.8, -4.72, 2.35], ["Mo", -14.42, -2.21, 1.13], ["Mo", 0.06, -12.04, -6.08], ["Mo", -11.89, -1.08, -0.07], ["Mo", -11.99, -3.47, -0.09], ["Mo", -13.23, -14.44, -2.57], ["Mo", -10.79, -14.44, -2.44], ["Mo", -0.05, -12.28, -3.72], ["Mo", -0.01, -12.14, -1.27], ["Mo", -12.05, -10.76, -4.94], ["Mo", -12.04, -13.24, -4.93], ["Mo", -13.21, -9.56, -7.25], ["Mo", -10.8, -9.52, -7.43], ["Mo", -14.24, -16.59, 1.06], ["Mo", -0.06, -7.4, -6.07], ["Mo", -11.86, -15.63, -0.07], ["Mo", -12.15, -18.01, -0.08]]}, "run_times": ["relaxations with the learned potential PET-MAD, and not DFT, 4 runs (169 to 192 atoms): 23 to 36 s each on 4 vCPUs (AMD EPYC, Intel Xeon).", "PBEsol relaxation, in VASP, 7 runs (169 to 192 atoms): 812 to 4,161 s each on 32 vCPUs (AMD EPYC, Intel Xeon).", "r²SCAN single point with optical matrix elements, in VASP, 6 runs (169 to 192 atoms): 1,149 to 3,450 s each on 32 vCPUs (AMD EPYC, Intel Xeon).", "PBEsol single point with optical matrix elements, in VASP, 6 runs (169 to 192 atoms): 1,198 to 2,109 s each on 32 vCPUs (AMD EPYC).", "LDA single point with optical matrix elements, in VASP, 6 runs (169 to 192 atoms): 914 to 1,988 s each on 32 vCPUs (AMD EPYC, Intel Xeon)."]}